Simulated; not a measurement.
{"formula": "CuAuF5", "space_group": "C2/c", "property": "electronic permittivity and Born charges", "method": {"name": "HSE06 perturbation theory, with the ions held, on the structure from r²SCAN+rVV10, in its magnetic order", "program": "dft", "known_error": "In our tests of HSE06 on 15 magnetic insulators, beside four in which it gave no value or didn't finish, the electronic permittivity was typically 6% from the measured one, and no crystal's mean error was much over 10%, except in two compounds of Eu, whose values were 20 and 51% too high, but no tested crystal was made of layers or chains."}, "notes": ["The indices and the reflectance, at normal incidence, hold well below the gap and above the vibrations, and the polarisability is by Clausius and Mossotti's relation. A single permittivity is a mean over directions, and the single index and the reflectance follow from the mean electronic permittivity. The principal indices are listed lowest first, and the birefringence is their spread.", "Tensors have x along a and y in the plane of a and b, and a Born tensor is that of the atom at its site's listed position, with a row for each direction of the field. An element's sites are numbered in the structure's order.", "The structure's stability wasn't tested in HSE06.", "The values leave out spin–orbit coupling.", "The remaining notes are on the crystal's structure and ground state.", "Without a U, the gap in r²SCAN+rVV10 of a compound with moments on an open d shell can be several times too narrow.", "r²SCAN+rVV10 can choose the wrong magnetic order, or give one to a crystal that really has none."], "caution": "The crystal's structure or ground state is in some doubt; see the notes after the results.", "values": {"electronic_permittivity": 2.78, "refractive_index": 1.67, "principal_refractive_indices": [1.515, 1.733, 1.741], "birefringence": 0.226, "reflectance_below_the_gap": 0.062, "electronic_polarisability_Å3_per_formula_unit": 8.09, "electronic_permittivity_tensor": [[2.45, 0, 0.3], [0, 3.0, 0], [0.3, 0, 2.88]], "born_charges_e": [{"site": "Cu", "mean": 2.26, "tensor": [[1.84, -0.07, 0.03], [-0.72, 2.23, 0.16], [-0.12, 0.12, 2.71]]}, {"site": "Au", "mean": 2.52, "tensor": [[1.79, 0, 0.79], [0, 3.28, 0], [0.92, 0, 2.49]]}, {"site": "F1", "mean": -1.05, "tensor": [[-0.72, 0, 0.07], [0, -0.74, 0], [0.06, 0, -1.69]]}, {"site": "F2", "mean": -0.92, "tensor": [[-0.5, 0.25, -0.16], [0.12, -1.46, 0.64], [-0.12, 0.73, -0.8]]}, {"site": "F3", "mean": -0.94, "tensor": [[-0.95, 0.37, -0.28], [0.41, -0.92, 0.48], [-0.32, 0.48, -0.95]]}]}, "structure": {"cell": {"a": 6.712, "b": 7.889, "c": 6.887, "beta": 92.76}, "sites": [["Cu", "4a", 0, 0, 0], ["Au", "4e", 0, 0.3803, 0.25], ["F", "4e", 0, 0.9003, 0.25], ["F", "8f", 0.127, 0.1934, 0.3938], ["F", "8f", 0.152, 0.448, 0.8937]], "relaxed_in": "r²SCAN+rVV10", "starting_structure": "a calculated one from the Alexandria database"}, "ground_state": {"method": "r²SCAN+rVV10", "program": "dft", "energy_above_hull_meV_per_atom": 59, "magnetic_order": "antiferromagnetic"}, "notes_on_the_results": {"notes": ["The remaining notes are on the crystal's structure and ground state.", "Another structure of this formula, a measured one (COD 1510115) in space group P-1, lies 56 meV per atom below the crystal."]}, "run_times": {"this_property": ["HSE06 single point (28 atoms, 16 k-points, spin-polarised): 34 s on 16 vCPUs (AMD EPYC).", "HSE06 DFPT permittivity and Born charges with their ground state (28 atoms, 16 k-points, further k-points of its own for the field's response, spin-polarised): 5.2 min on 32 vCPUs (AMD EPYC).", "Together these used 3.0 vCPU-hours."]}}